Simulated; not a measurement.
{"formula": "PdZn15", "space_group": "P-6m2", "property": "Bader charges", "method": {"name": "r²SCAN, with Bader's analysis of the density", "program": "our DFT code", "known_error": "In our tests on over 100 crystals, our DFT code's and VASP's mean charges of an element differed by 0.01 e in the median, and by about 0.3 e at most, in perchlorates, where our DFT code's match a calculation with all the electrons."}, "notes": ["Sites are numbered by element in the order of the structure's list, and are given only where an element's atoms differ by 0.05 e or more.", "A Bader charge is not an oxidation state: in a salt it's usually smaller, and in an alloy it also counts how the atoms share the space.", "Our own script averages the atoms' charges, and gives any maximum of the density on a bond between two like atoms of a non-metal or metalloid to those atoms.", "Electrons between the atoms, as in an electride, count as an atom's unless the density has a maximum there."], "structure": {"cell": {"a": 5.489, "c": 8.563}, "sites": [["Pd", "1a", 0, 0, 0], ["Zn", "1b", 0, 0, 0.5], ["Zn", "2h", "1/3", "2/3", 0.2538], ["Zn", "3j", 0.4984, 0.5016, 0], ["Zn", "3k", 0.5007, 0.4993, 0.5], ["Zn", "6n", 0.8334, 0.1666, 0.25]], "relaxed_in": "r²SCAN", "starting_structure": "a calculated one from the Alexandria database"}, "values": {"mean_charges_e": {"Pd": -0.67, "Zn": 0.04}, "charges_of_unlike_sites_e": {"Zn1": -0.04, "Zn2": -0.01, "Zn3": 0.12, "Zn4": -0.01, "Zn5": 0.07}, "mean_basin_volumes_Å3": {"Pd": 17.7, "Zn": 13.7}}, "ground_state": {"method": "r²SCAN", "program": "our DFT code", "energy_above_hull_meV_per_atom": 1, "magnetic_order": "none"}, "run_times": {"this_property": ["Our DFT code, r²SCAN single point with Bader charges (16 atoms, 1,152 k-points): 34 s on 16 vCPUs (AMD EPYC)."]}}